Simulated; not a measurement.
{"formula": "MnBi", "space_group": "P6_3/mmc", "property": "phonon spectrum", "method": {"name": "harmonic phonons by finite displacements in r²SCAN", "program": "The DFT code for the forces and phonopy 4.13 for the interpolation, with our own scripts for the force constants and sums", "known_error": "In our tests on crystals that r²SCAN makes magnetic metals, the highest optical frequency at Γ, without any longitudinal shift, was typically 4% from the measured one and at worst 19% (12 crystals), but it gave a stable ferromagnet (hcp Co) a large imaginary mode in two programs."}, "notes": ["The force constants are from frozen waves at 8 distinct wavevectors, on a superlattice that is at least 12 Å across.", "The electrons are smeared by 0.15 eV, which weakens any anomaly that comes from the Fermi surface.", "The sums over the modes are given whether or not the crystal survives to each temperature, and leave out anharmonicity, thermal expansion, the electrons' part and the spins' part.", "The k-points can move a metal's low modes far: in our tests a denser mesh raised one by half in one metal, and made a large imaginary one real in another.", "An instability that the Fermi surface causes between the calculated wavevectors could be missed, as could a weak one to a uniform strain.", "The Debye temperature is that of a Debye spectrum with the same mean frequency, and can lie far from the usual one, which rests on the sound waves.", "The dispersion's lines are in the reciprocal axes of the conventional cell, and run from Γ up to the wave that doubles the primitive cell. A point with * is interpolated, which is least sure for the lowest branches, and can make a real mode imaginary.", "The vibrations are calculated without spin–orbit coupling, which can shift them with such heavy atoms.", "The remaining notes are on the crystal's structure and ground state.", "r²SCAN can give a metal moments that are too large, or that the real one lacks, and can choose the wrong order.", "r²SCAN's large moments on Mn made several metals' volumes over 5% too large in our tests."], "structure": {"cell": {"a": 4.305, "c": 6.062}, "sites": [["Mn", "2a", 0, 0, 0], ["Bi", "2c", "1/3", "2/3", 0.25]], "relaxed_in": "r²SCAN", "starting_structure": "a measured one from the Crystallography Open Database"}, "values": {"has_imaginary_modes": false, "highest_frequency_cm-1": 205, "optical_frequencies_at_gamma_cm-1": [75, 75, 81, 134, 134, 145, 170, 170, 205], "frequencies_at_zone_boundary_cm-1": {"M": [46, 49, 67, 69, 79, 84, 122, 137, 157, 159, 163, 194], "A": [54, 54, 54, 54, 66, 66, 153, 153, 153, 153, 168, 168], "L": [57, 57, 57, 57, 77, 77, 154, 154, 156, 156, 169, 169]}, "dispersion_cm-1": {"(ζ, 0, 0)": {"ζ = 0": [0, 0, 0, 75, 75, 81, 134, 134, 145, 170, 170, 205], "ζ = 1/8*": [17, 23, 34, 77, 77, 77, 134, 137, 143, 167, 169, 203], "ζ = 1/4": [31, 42, 61, 69, 78, 80, 134, 135, 146, 163, 165, 198], "ζ = 3/8*": [41, 50, 65, 72, 79, 80, 126, 136, 154, 161, 162, 195], "ζ = 1/2": [46, 49, 67, 69, 79, 84, 122, 137, 157, 159, 163, 194]}, "(ζ, ζ, 0)": {"ζ = 0": [0, 0, 0, 75, 75, 81, 134, 134, 145, 170, 170, 205], "ζ = 1/6*": [39, 46, 65, 65, 77, 81, 129, 142, 146, 161, 165, 197], "ζ = 1/4": [53, 55, 56, 70, 76, 84, 124, 146, 151, 161, 164, 194], "ζ = 1/3*": [51, 51, 66, 69, 69, 87, 123, 151, 151, 163, 163, 193], "ζ = 1/2": [46, 49, 67, 69, 79, 84, 122, 137, 157, 159, 163, 194]}, "(0, 0, ζ)": {"ζ = 0": [0, 0, 0, 75, 75, 81, 134, 134, 145, 170, 170, 205], "ζ = 1/8*": [16, 16, 20, 74, 74, 80, 136, 136, 146, 169, 169, 202], "ζ = 1/4*": [30, 30, 39, 70, 70, 78, 140, 140, 150, 165, 165, 193], "ζ = 3/8*": [43, 43, 54, 63, 63, 73, 146, 146, 157, 160, 160, 181], "ζ = 1/2": [54, 54, 54, 54, 66, 66, 153, 153, 153, 153, 168, 168]}}, "density_of_states": {"bin_width_cm-1": 20, "percent_of_modes": [0, 3, 18, 26, 2, 0, 6, 24, 15, 6, 0]}, "mean_frequency_cm-1": 110, "mean_frequency_by_element_cm-1": {"Mn": 146, "Bi": 73}, "debye_temperature_of_the_mean_frequency_K": 211, "widest_gap_cm-1": 35, "branch_groups": [{"branches": 6, "range_cm-1": [0, 87], "kinetic_energy_percent": {"Bi": 89, "Mn": 11}}, {"branches": 6, "range_cm-1": [122, 205], "kinetic_energy_percent": {"Mn": 89, "Bi": 11}}], "zero_point_energy_meV_per_atom": 20.4, "vibrational_free_energy_meV_per_atom": {"50 K": 19, "100 K": 12, "200 K": -17, "298 K": -58, "600 K": -226, "1000 K": -509}, "vibrational_entropy_J_per_K_mol_atoms": {"50 K": 8.1, "100 K": 19.5, "200 K": 34.7, "298 K": 44.3, "600 K": 61.4, "1000 K": 74.1}, "isochoric_heat_capacity_J_per_K_mol_atoms": {"50 K": 12.5, "100 K": 19.9, "200 K": 23.5, "298 K": 24.3, "600 K": 24.8, "1000 K": 24.9}, "isochoric_specific_heat_at_298_K_J_per_g_K": 0.184, "mean_on_site_force_constant_N_per_m": {"Mn": 73, "Bi": 79}, "rms_displacement_along_one_axis_at_298_K_Å": {"Mn": 0.108, "Bi": 0.103}, "rms_displacement_along_one_axis_at_0_K_Å": {"Mn": 0.049, "Bi": 0.036}, "rms_displacement_by_axis_at_298_K_Å": {"Mn": {"c": 0.099, "perpendicular to c": 0.112}, "Bi": {"c": 0.11, "perpendicular to c": 0.098}}}, "measured": ["Measured: Debye temperature 160 K (calorimetric, linear fit of cP/T against T^2 just above 2.5 K).", "Measured: Debye temperature 145 K (low-temperature phase (LTP), calorimetric, approximate, from 1.2-10 K heat capacity)."], "ground_state": {"method": "r²SCAN", "program": "dft", "energy_above_hull_meV_per_atom": 0, "magnetic_order": "ferromagnetic"}, "notes_on_the_results": {"notes": ["The zone's boundary is listed only where a wave doubles the cell. The softest mode there has 77% of its kinetic energy on Bi and 23% on Mn, and moves the atoms mostly perpendicular to c.", "The forces are those of its calculated ferromagnetic order at 0 K."]}, "run_times": {"this_property": ["r²SCAN single point (4 atoms, 1,920 k-points, spin-polarised): 41 s on 4 vCPUs (Intel Xeon).", "r²SCAN single point, 18 runs (spin-polarised): from 31 s (4 atoms, 1,920 k-points) to 9.1 min (16 atoms, 480 k-points) on 16 vCPUs, summing to 56 min.", "phonopy, phonon spectrum and thermal properties from given force constants (4 atoms): 4 s on 4 vCPUs (Intel Xeon).", "phonopy, phonon density of states from given force constants (4 atoms): 5 s on 4 vCPUs (Intel Xeon).", "phonopy, phonon dispersion from given force constants (4 atoms): 2 s on 4 vCPUs (Intel Xeon).", "Together these used 15 vCPU-hours."]}}